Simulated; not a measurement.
{"formula": "C11H12N2O2", "space_group": "P-1", "property": "Bader charges", "method": {"name": "r²SCAN+rVV10, with Bader's analysis of the density", "program": "our DFT code", "known_error": "In our tests on over 100 crystals, our DFT code's and VASP's mean charges of an element differed by 0.01 e in the median, and by about 0.3 e at most, in perchlorates, where our DFT code's match a calculation with all the electrons."}, "notes": ["Sites are numbered by element in the order of the structure's list, and are given only where an element's atoms differ by 0.05 e or more.", "A Bader charge is not an oxidation state: in a salt it's usually smaller, and in an alloy it also counts how the atoms share the space.", "Our own script averages the atoms' charges, and gives any maximum of the density on a bond between two like atoms of a non-metal or metalloid to those atoms.", "The remaining notes are on the crystal's structure and ground state.", "In a crystal of molecules, the gap in r²SCAN+rVV10 was typically 35 to 45% narrower than by G₀W₀ in our tests."], "values": {"mean_charges_e": {"C": 0.18, "H": 0.06, "O": -0.98, "N": -0.36}, "charges_of_unlike_sites_e": {"C1": 0.4, "C2": -0.02, "C3": 1.41, "C4": -0.02, "C5": -0.03, "C6": -0.02, "C7": -0.03, "C8": 0.02, "C9": 0.02, "C10": 0.26, "C11": -0.03, "H1": 0.21, "H2": 0.03, "H3": 0.04, "H4": 0.03, "H5": 0.04, "H6": 0.02, "H7": 0.08, "H8": 0.08, "H9": 0.05, "H10": 0.04, "H11": 0.05, "H12": 0.05, "O1": -1.26, "O2": -0.71, "N1": -0.85, "N2": 0.14}, "mean_basin_volumes_Å3": {"C": 10.0, "H": 6.5, "O": 15.5, "N": 10.8}}, "structure": {"cell": {"a": 7.201, "b": 8.848, "c": 8.883, "alpha": 118.81, "beta": 99.17, "gamma": 93}, "sites": [["C", "2i", 0.1706, 0.3733, 0.3779], ["C", "2i", 0.2229, 0.5278, 0.9339], ["C", "2i", 0.2405, 0.5439, 0.4225], ["C", "2i", 0.2339, 0.7225, 0.0266], ["C", "2i", 0.2337, 0.8106, 0.9322], ["C", "2i", 0.2404, 0.0776, 0.9028], ["C", "2i", 0.2463, 0.8191, 0.2072], ["C", "2i", 0.2488, 0.9912, 0.0128], ["C", "2i", 0.2621, 0.0007, 0.2961], ["C", "2i", 0.2657, 0.0826, 0.1956], ["C", "2i", 0.2735, 0.0972, 0.4908], ["H", "2i", 0.0486, 0.3251, 0.4074], ["H", "2i", 0.1061, 0.4644, 0.8183], ["H", "2i", 0.1355, 0.1342, 0.5213], ["H", "2i", 0.1461, 0.1767, 0.9409], ["H", "2i", 0.1871, 0.9799, 0.7652], ["H", "2i", 0.2032, 0.476, 0.0205], ["H", "2i", 0.2254, 0.7382, 0.7917], ["H", "2i", 0.2443, 0.7542, 0.2839], ["H", "2i", 0.3136, 0.0134, 0.545], ["H", "2i", 0.3537, 0.4892, 0.8869], ["H", "2i", 0.3806, 0.141, 0.9149], ["H", "2i", 0.3764, 0.2165, 0.5581], ["O", "2i", 0.195, 0.6887, 0.5009], ["O", "2i", 0.4022, 0.5224, 0.3453], ["N", "2i", 0.2859, 0.2699, 0.2817], ["N", "2i", 0.4262, 0.3516, 0.2597]], "relaxed_in": "r²SCAN+rVV10", "starting_structure": "a measured one from the Crystallography Open Database"}, "ground_state": {"method": "r²SCAN+rVV10", "program": "our DFT code", "energy_above_hull_meV_per_atom": 264, "magnetic_order": "none"}, "notes_on_the_results": {"notes": ["The remaining notes are on the crystal's structure and ground state.", "Its volume ends 6% smaller than in the measured structure from which it began. The calculation leaves out thermal and zero-point expansion."]}, "run_times": {"this_property": ["Our DFT code, r²SCAN+rVV10 single point with Bader charges (54 atoms, 96 k-points): 40 s on 16 vCPUs (Intel Xeon)."]}}